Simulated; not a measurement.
{"formula": "Cs2SiAs2", "space_group": "Ibam", "property": "lattice thermal conductivity", "of": {"temperature_K": 300}, "method": {"name": "the phonons' Boltzmann equation by relaxation times, with three-phonon and isotope scattering, and wave-like tunnelling between branches, on forces from r²SCAN+rVV10", "program": "The DFT code and phono3py 4.13, with our own scripts for the force constants", "known_error": "In our tests near 300 K, some in PBEsol, crystals that were too anharmonic for this method or had imaginary modes came out at 0.3 to 4 times the measured value."}, "notes": ["Wavevectors q are in the reciprocal axes of the conventional cell. After ≡ comes the shortest equivalent one.", "The remaining notes are on the crystal's structure and ground state.", "The gap in r²SCAN+rVV10 is typically 20 to 30% too narrow, by our tests."], "caution": "Some of these results are doubtful; see the notes after them.", "values": {"conductivity_W_per_m_K": null}, "structure": {"cell": {"a": 7.54, "b": 14.451, "c": 6.415}, "sites": [["Cs", "8j", 0.163, 0.3531, 0], ["Si", "4a", 0, 0, 0.25], ["As", "8j", 0.1564, 0.0911, 0]], "relaxed_in": "r²SCAN+rVV10", "starting_structure": "a measured one from the Crystallography Open Database"}, "ground_state": {"method": "r²SCAN+rVV10", "program": "dft", "energy_above_hull_meV_per_atom": 0, "magnetic_order": "none"}, "notes_on_the_results": {"notes": ["The conductivity isn't settled, since the fitted force constants give imaginary phonons, among them one of 6i cm⁻¹ at the zone-boundary point q = (0, 0, 1) ≡ (0, 1, 0) (in the Brillouin zone of Ibam), moving the atoms mostly along c, with 56% of its kinetic energy on Cs and 37% on As, which may be the fit's error or a real instability.", "With the imaginary modes simply left out, phono3py gives 1.2 W/(m K) at 300 K, as a mean over directions, with principal values from 0.49 to 2.4. That is by relaxation times and tunnelling, and without four-phonon scattering. It may be far off, and counts as no value. In our test in DFT, five real crystals with modes of up to 110i cm⁻¹ came out at 0.3 to 1.9 times their measured conductivities.", "Its harmonic spectrum, by frozen waves, leaves it unsettled whether any mode is imaginary. The lowest came out at 5i cm⁻¹ at the zone-boundary point q = (0, 0, 1) ≡ (0, 1, 0)."]}, "run_times": {"this_property": ["Drawing of randomly displaced supercells: 1 s on 4 vCPUs (AMD EPYC).", "r²SCAN+rVV10 single point, 132 runs: from 7 s (40 atoms, 4 k-points) to 20 s (50 atoms, 6 k-points) on 16 vCPUs (AMD EPYC), summing to 26 min.", "r²SCAN DFPT permittivity and Born charges with their ground state (10 atoms, 48 k-points, further k-points of its own for the field's response): 22 s on 16 vCPUs (AMD EPYC).", "phono3py, harmonic phonons, after a fit of force constants to given forces (10 atoms, 990 q-points): 24 s on 16 vCPUs (AMD EPYC).", "phono3py, phonon Boltzmann transport by relaxation times with three-phonon scattering, after a fit of force constants to given forces (10 atoms, 990 q-points): 2.1 min on 16 vCPUs (AMD EPYC).", "Together these used 7.7 vCPU-hours."]}}